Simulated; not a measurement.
{"formula": "Pr2Ge2O7", "space_group": "P1", "property": "effective masses", "method": {"name": "r²SCAN without spin–orbit coupling or phonons, as the bare bands' conductivity masses, averaged over each edge's carriers at 300 K", "program": "Our DFT code and BoltzTraP2 26.3.1"}, "notes": ["A carrier's mass is the harmonic mean over directions.", "The distance to the next band is the least at one k-point, among the states within 0.1 eV of the edge.", "Real 4f levels, which are left out, can lie within the gap, and then take the place of a band edge.", "Coordinates of k are in the reciprocal axes of the conventional cell.", "The remaining notes are on the crystal's structure and ground state.", "Pr is calculated as trivalent, with its 4f electrons held in the core, so their moment and levels are left out. Its PAW file is pslibrary's, regenerated with an added f projector that was set by agreement with VASP.", "Pr's filled 4f level can really lie above the anions' bands, and narrow the gap greatly.", "The gap in r²SCAN is usually too narrow, unless a real 4f level lies inside it."], "caution": "Some of these results are doubtful; see the notes after them.", "structure": {"cell": {"a": 6.873, "b": 7.033, "c": 7.061, "alpha": 64.32, "beta": 87.54, "gamma": 88.57}, "sites": [["Pr", "1a", 0, 0, 0], ["Pr", "1a", 0.0545, 0.5121, 0.4806], ["Pr", "1a", 0.2952, 0.9842, 0.4868], ["Pr", "1a", 0.5652, 0.4233, 0.8423], ["Ge", "1a", 0.1012, 0.4761, 0.9654], ["Ge", "1a", 0.4607, 0.8634, 0.0332], ["Ge", "1a", 0.5637, 0.4216, 0.3457], ["Ge", "1a", 0.7979, 0.9929, 0.5012], ["O", "1a", 0.0118, 0.6105, 0.107], ["O", "1a", 0.2412, 0.6087, 0.7271], ["O", "1a", 0.2447, 0.2481, 0.0947], ["O", "1a", 0.291, 0.9587, 0.84], ["O", "1a", 0.324, 0.7966, 0.2687], ["O", "1a", 0.3434, 0.3298, 0.4769], ["O", "1a", 0.5509, 0.6031, 0.0771], ["O", "1a", 0.6164, 0.8215, 0.6488], ["O", "1a", 0.6485, 0.0417, 0.976], ["O", "1a", 0.6587, 0.2029, 0.3032], ["O", "1a", 0.7038, 0.4923, 0.4986], ["O", "1a", 0.9158, 0.3825, 0.8596], ["O", "1a", 0.9612, 0.8838, 0.3755], ["O", "1a", 0.9653, 0.1045, 0.6057]], "relaxed_in": "r²SCAN", "starting_structure": "a calculated one from the Open Quantum Materials Database"}, "values": {"electron_mass_mₑ": 0.46, "electron_masses_by_direction_mₑ": {"at 13° from the normal to the ac plane": 0.41, "at 4° from c": 0.45, "at 12° from a": 0.53}, "electron_density_of_states_mass_mₑ": 0.45, "effective_density_of_conduction_states_at_300_K_per_cm3": 7.6e+18, "conduction_bottom_at": "Γ", "distance_to_the_next_conduction_band_eV": 0.73, "hole_mass_mₑ": 12, "hole_masses_by_direction_mₑ": {"at 17° from the normal to the ac plane": 7.9, "at 18° from c": 13, "at 11° from a": 26}, "hole_density_of_states_mass_mₑ": 13, "effective_density_of_valence_states_at_300_K_per_cm3": 1.2e+21, "valence_top_at": "zone-boundary point k = (0, 0.5, 0.5)", "distance_to_the_next_valence_band_eV": 0.02}, "ground_state": {"method": "r²SCAN", "program": "our DFT code", "energy_above_hull_meV_per_atom": 0, "magnetic_order_without_4f_moments": "none"}, "notes_on_the_results": {"notes": ["The remaining notes are on the crystal's structure and ground state.", "Learned potentials relaxed some other structures of this formula and put them higher, and DFT didn't calculate them, so one may still be lower."], "on_the_method": {"known_error": "We have no test on bands as narrow as its holes', whose masses depend strongly on the functional, and whose real carriers often hop as small polarons."}}, "run_times": {"this_property": ["Our DFT code, r²SCAN single point with band energies, 5 runs (22 atoms, 36 k-points): from 22 s (bands at 91 k-points) to 48 s (bands at 320 k-points) on 16 vCPUs, summing to 3.1 min.", "BoltzTraP2, band interpolation and Boltzmann transport (22 atoms, 6 bands, 575 irreducible k-points): 9 s on 4 vCPUs (AMD EPYC).", "Together these used 51 vCPU-minutes."]}}